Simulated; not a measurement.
{"series": "The size of Sb on a site of Co in metals", "what_changes": "the host", "about": "These values are gathered from the members' own records, and the series may have further members that aren't given here. A pair of members is compared in the methods that have both. The methods disagree on it if two put it in opposite orders, each by more than any stated margin, and it's otherwise too close to tell if one is within that margin. Signs are counted likewise. A percentage is null where the mean size is within the margin. Agreement between methods doesn't show that they're right.", "quantities": [{"quantity": "the relaxation volume, in Å³", "methods_and_checks": ["Plane-wave PAW DFT, from supercells' stresses, with each method on its own lattice. On about 4×4×4 k-points the main method (PBEsol, or RPBE in Fe, Co and Ni) missed 63 measured volumes of solutes and vacancies in elemental metals by just over 25% of their mean size on average, with every clear sign right, which narrowly fails a mark that was set beforehand. It was worst in iron and for both vacancies that were checked, whose contractions came out about twice the measured ones. No compound was checked. The series' departures from straight lines depend on the k-mesh, and are unsure."], "members": [{"member": "B20 CoSi", "PBEsol": 16.0, "r²SCAN": 16.2, "RPBE": 17.2}, {"member": "fluorite-type CoSi2", "PBEsol": 20.7, "r²SCAN": 20.7, "RPBE": 22.0}], "agreement": {"margin": 0.7, "all methods": {"on_each_member's_sign": {"agree": 2, "disagree": 0}, "on_each_pair's_order": {"agree": 1, "disagree": 0}}, "r²SCAN against PBEsol": {"on_each_member's_sign": {"agree": 2, "disagree": 0}, "on_each_pair's_order": {"agree": 1, "disagree": 0}, "mean_difference": 0.1, "mean_absolute_difference_as_percent_of_the_mean_size": 0.5, "mean_absolute_difference_in_changes_between_members_as_percent_of_their_mean_size": 4.3}, "RPBE against PBEsol": {"on_each_member's_sign": {"agree": 2, "disagree": 0}, "on_each_pair's_order": {"agree": 1, "disagree": 0}, "mean_difference": 1.25, "mean_absolute_difference_as_percent_of_the_mean_size": 6.8, "mean_absolute_difference_in_changes_between_members_as_percent_of_their_mean_size": 2.1}}}]}